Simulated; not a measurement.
{"formula": "Tm2Pt", "space_group": "Pnma", "property": "surface energy and work function", "of": {"face": "(0 0 1)", "termination": "Tm, with Pt at 0.64 Å beneath it as cut"}, "method": {"name": "r²SCAN on a slab", "program": "our DFT code", "known_error": "In our r²SCAN tests, work functions were 0.2 eV too low on average and up to 0.7 (37 faces of 16 crystals), and five elements' mean surface energies within 21% of measurement; compounds' are untested."}, "notes": ["The surface stress is rough: in our test on one face of a metal, it went from 0.8 to 1.9 N/m with the mesh and the thickness.", "The cut breaks 18.3 Tm–Pt (2.89 to 3.58 Å) and 18.3 Tm–Tm (3.37 to 3.68 Å) bonds per nm², for the two new faces together.", "The slab is bare and stoichiometric. A learned potential (PET-OMat) chose its cut and starting positions, from which r²SCAN relaxed it. A reconstruction may have been missed, and no other thickness was tried.", "The values leave out spin–orbit coupling.", "The remaining notes are on the crystal's structure and ground state.", "Tm is calculated as trivalent, with its 4f electrons held in the core, so their moment and levels are left out. Its PAW file is pslibrary's, regenerated with an added f projector that was set by agreement with VASP.", "The ground state's values with spin–orbit coupling are our DFT code's without it, plus the changes that VASP finds in r²SCAN, since our DFT code can't add it with our PAW files that hold 4f electrons in the core."], "structure": {"cell": {"a": 6.999, "b": 4.696, "c": 8.61}, "sites": [["Tm", "4c", 0.0095, 0.25, 0.1671], ["Tm", "4c", 0.1437, 0.25, 0.5804], ["Pt", "4c", 0.2411, 0.25, 0.9067]], "relaxed_in": "r²SCAN", "starting_structure": "a calculated one from the Materials Project", "slab": {"atoms": 24, "thickness_A": 17.2, "surface_cell": {"a": 4.7, "b": 7.0, "gamma": 90.0}}}, "values": {"surface_energy_J_per_m2": 1.13, "work_function_eV": 2.91, "tensile_surface_stress_averaged_over_directions_N_per_m": 1.0, "outer_atoms_move_out_from_slab_middle_A": {"Tm": -0.02}}, "ground_state": {"method": "r²SCAN", "program": "our DFT code", "energy_above_hull_meV_per_atom": 0, "magnetic_order_without_4f_moments": "none"}, "run_times": {"this_property": ["The learned potential PET-OMat, first guess at the structure, which DFT may not use (12 atoms): 7 s on 4 vCPUs (Intel Xeon).", "The learned potential PET-OMat, screening and relaxations of candidate slabs, 3 runs (at most 112 atoms): from 51 s (1 face) to 3.9 min (13 faces) on 16 vCPUs, summing to 5.7 min.", "Our DFT code, r²SCAN relaxation in a fixed cell, 5 runs (cell with vacuum): from 88 s (36 atoms, 30 k-points, 5 steps) to 8.0 min (48 atoms, 20 k-points, 6 steps) on 16 vCPUs (Intel Xeon), summing to 15 min.", "Our DFT code, r²SCAN single point, 9 runs: from 33 s (12 atoms, 840 k-points) to 6.8 min (48 atoms, 42 k-points, cell with vacuum) on 16 vCPUs (Intel Xeon), summing to 17 min.", "Together these used 10 vCPU-hours.", "These runs were for 5 cuts of its faces together."]}}